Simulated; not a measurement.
{"formula": "C14H17NO2S3", "space_group": "P-1", "property": "refractive index and optical absorption", "method": {"name": "r²SCAN+rVV10 by independent particles, moved to HSE06's gap, without excitons, local fields, phonons or spin–orbit coupling", "program": "dft", "known_error": "In our tests on three crystals of molecules or rare-gas atoms the refractive index was 6 to 9% too high, partly because their relaxed cells are denser than the measured ones."}, "notes": ["Local fields, which are strong in a molecule or a molecular ion, would lower the index most along its bonds, and can halve the birefringence, though they hardly changed a carbonate's.", "The onsets rest on HSE06's gap, which is too narrow in such crystals, and leave out excitons, which lower a real edge and so take back much of that error, or reverse it. In our two tests, that gap lay 0.3 and 0.4 eV above the measured edge of absorption.", "Coordinates of k are in the reciprocal axes of the conventional cell.", "The remaining notes are on the crystal's structure and ground state.", "In a crystal of molecules, the gap in r²SCAN+rVV10 was typically 35 to 45% narrower than by G₀W₀ in our tests."], "values": {"refractive_index_at_long_wavelengths": 1.79, "electronic_permittivity": 3.21, "refractive_index_at_589_nm": 1.84, "refractive_index_at_589_nm_by_polarisation": {"at 41° from a": 1.71, "at 14° from b": 1.83, "at 36° from c": 1.97}, "birefringence_at_long_wavelengths": 0.226, "birefringence_at_589_nm": 0.261, "abbe_number": 23, "onset_of_direct_absorption_at_1_per_μm_eV": 3.84, "onset_above_band_gap_eV": 0.06, "onset_of_direct_absorption_at_10_per_μm_eV": 4.05, "direct_absorption_at_589_nm_per_μm": 0, "efficiency_of_an_ideal_solar_cell_0.5_μm_thick_by_direct_absorption_percent": 0.1}, "structure": {"cell": {"a": 8.443, "b": 9.553, "c": 9.601, "alpha": 103.86, "beta": 90.07, "gamma": 107.44}, "sites": [["C", "2i", 0.0114, 0.2604, 0.3809], ["C", "2i", 0.029, 0.1258, 0.2955], ["C", "2i", 0.0767, 0.9483, 0.8296], ["C", "2i", 0.1104, 0.6815, 0.6554], ["C", "2i", 0.1601, 0.0639, 0.3366], ["C", "2i", 0.198, 0.8911, 0.8689], ["C", "2i", 0.2113, 0.458, 0.9205], ["C", "2i", 0.2153, 0.7588, 0.7797], ["C", "2i", 0.3243, 0.6026, 0.3407], ["C", "2i", 0.3415, 0.5575, 0.1805], ["C", "2i", 0.3396, 0.6823, 0.1083], ["C", "2i", 0.4735, 0.7412, 0.4065], ["C", "2i", 0.4869, 0.8685, 0.3326], ["C", "2i", 0.4899, 0.8196, 0.1686], ["H", "2i", 0.0659, 0.0539, 0.8956], ["H", "2i", 0.0928, 0.3185, 0.4785], ["H", "2i", 0.127, 0.579, 0.5887], ["H", "2i", 0.1308, 0.9438, 0.2831], ["H", "2i", 0.1728, 0.0786, 0.453], ["H", "2i", 0.2242, 0.7121, 0.1303], ["H", "2i", 0.2069, 0.6285, 0.359], ["H", "2i", 0.2809, 0.1238, 0.3046], ["H", "2i", 0.2814, 0.9516, 0.9646], ["H", "2i", 0.3225, 0.5096, 0.3888], ["H", "2i", 0.4135, 0.2932, 0.6046], ["H", "2i", 0.3816, 0.9124, 0.3579], ["H", "2i", 0.3958, 0.2085, 0.8599], ["H", "2i", 0.4004, 0.0365, 0.6253], ["H", "2i", 0.4592, 0.5326, 0.163], ["H", "2i", 0.4624, 0.7802, 0.5216], ["H", "2i", 0.4887, 0.9137, 0.1242], ["O", "2i", 0.406, 0.5892, 0.6952], ["O", "2i", 0.4811, 0.1727, 0.1157], ["N", "2i", 0.3236, 0.6034, 0.9503], ["S", "2i", 0.1114, 0.3494, 0.7661], ["S", "2i", 0.1793, 0.3933, 0.0754], ["S", "2i", 0.3814, 0.6968, 0.8184]], "relaxed_in": "r²SCAN+rVV10", "starting_structure": "a measured one from the Crystallography Open Database"}, "ground_state": {"method": "r²SCAN+rVV10", "program": "dft", "energy_above_hull_meV_per_atom": 175, "magnetic_order": "none"}, "notes_on_the_results": {"notes": ["Every transition is moved up by 0.88 eV, which makes the least direct gap 3.84 eV, as in HSE06. The band gap in HSE06 is 3.77 eV, and without phonons nothing is absorbed between the two.", "The transition across r²SCAN+rVV10's least direct gap, at a point near k = (0.25, −0.42, 0.33), is weak: its Kane energy 2|p|²/m is 0.03 eV, as a mean over polarisations. The first transition at that point whose mean Kane energy is 1 eV or more lies 0.83 eV higher.", "Some polarisation reaches 1 per μm at 3.84 eV, and at 4.52 eV all of them do, a spread of 0.69 eV. The first polarisation lies at 35° from c and the last at 33° from a, 61° apart. In between, the strongest absorption falls back to 0.00 per μm, at 4.39 eV.", "Up to 11 eV, the mean ε₂, smoothed by 0.1 eV, has 5 peaks, of which the lowest in energy and the most prominent are 1.4 at 4.1 eV, 2.5 at 4.7 eV, 2.8 at 6.0 eV and 3.3 at 10.5 eV.", "The remaining notes are on the crystal's structure and ground state.", "Its volume ends 6% smaller than in the measured structure from which it began. The calculation leaves out thermal and zero-point expansion."]}, "run_times": {"this_property": ["HSE06 single point with band energies (74 atoms, 12 k-points, bands at 7 k-points): 74 s on 32 vCPUs (Intel Xeon).", "r²SCAN+rVV10 single point with independent-particle optics (74 atoms, 36 k-points, 283 bands, k·p interpolation between the k-points): 99 s on 16 vCPUs (Intel Xeon).", "r²SCAN+rVV10 single point with independent-particle optics (74 atoms, 36 k-points, 1 k-point for the optics, 103 empty bands): 79 s on 16 vCPUs (Intel Xeon).", "Together these used 87 vCPU-minutes."]}}